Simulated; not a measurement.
{"formula": "Zn0.255Cd0.745S", "space_group": "F-43m", "property": "random alloy", "of": {"alloy": "Zn1-xCdxS", "x": 0.745}, "method": {"name": "r²SCAN on a special quasirandom cell of 110 atoms, at 0 K and without the entropy of mixing; the gap is HSE06's without spin–orbit coupling, self-consistent on one k-point, plus what a dense mesh adds in the end members, and with degenerate band edges averaged", "program": "The DFT code, and icet 4.0 for the arrangement", "known_error": "In our tests on 14 alloys of tetrahedral semiconductors, the gap (with spin–orbit coupling, where that was calculated) was on average 0.2 eV narrower than the measured one (mostly at low temperature); outside the nitrides the bowing was on average 0.1 eV off, and usually too small; and six alloys' interaction parameters lay on average 0.03 eV from those fitted to phase diagrams, usually above."}, "notes": ["The gap with spin–orbit coupling is HSE06's, less the 0.02 eV that the coupling takes from the end members' gaps in r²SCAN, in proportion.", "The distances are means over each shared site's 4 nearest atoms.", "The formation energy is relative to hcp Cd, hcp Zn and orthorhombic S₈.", "Our list of phases has no other structure of this formula, so none was compared."], "structure": {"cell": {"a": 5.749}, "sites": [[{"Zn": 0.255, "Cd": 0.745}, "4a", 0, 0, 0], ["S", "4c", 0.25, 0.25, 0.25]], "relaxed_in": "r²SCAN", "starting_structure": "one between the relaxed ZnS and CdS, both begun in the structure of ZnS, which is a measured one from the Crystallography Open Database"}, "values": {"band_gap_eV": 2.32, "band_gap_with_spin_orbit_eV": 2.3, "gap_type": "direct", "valence_top_at": "Γ", "conduction_bottom_at": "Γ", "bowing_at_this_x_eV": 0.58, "end_members_gaps_in_this_structure_eV": {"ZnS": 3.38, "CdS": 2.11}, "mixing_energy_meV_per_atom": 11.2, "interaction_parameter_eV_per_shared_site": 0.118, "formation_energy_eV_per_atom": -0.84, "density_g_per_cm3": 4.63, "volume_Å3_per_atom": 23.75, "volume_above_vegards_law_percent": -0.3, "mean_nearest_neighbour_distances_Å": {"Zn–S": 2.36, "Cd–S": 2.54}}, "ground_state": {"method": "r²SCAN", "program": "dft", "energy_above_hull_meV_per_atom": 13}, "notes_on_the_results": {"notes": ["The structure is the supercell's average, in ZnS's symmetry, and the atoms lie up to 0.28 Å from its sites. A learned potential took the relaxation's first steps, and DFT finished it."]}, "run_times": {"this_property": ["r²SCAN single point, 6 runs (2 atoms): from 1 s (9×9×9 k-mesh) to 9 s (440 k-points) on 4 vCPUs, summing to 27 s.", "r²SCAN relaxation, 2 runs (2 atoms, 6×6×6 k-mesh): 2 s (3 steps) and 3 s (4 steps) on 4 vCPUs.", "r²SCAN relaxation (110 atoms, 2×2×2 k-mesh, 3 steps): 20 min on 16 vCPUs (AMD EPYC).", "r²SCAN single point with band energies, 6 runs (2 atoms): from 1 s (6×6×6 k-mesh, bands at 2 k-points) to 4 s (55 k-points, bands at 2 k-points) on 4 vCPUs, summing to 12 s.", "r²SCAN single point with band energies (110 atoms, 1 k-point, bands at 1 k-point): 2.5 min on 16 vCPUs (AMD EPYC).", "The learned potential PET-MAD, first guess at the structure, which DFT may not use (2 atoms): 12 s on 4 vCPUs (Intel Xeon).", "The learned potential PET-MAD, relaxations of the shaken end members, with the choice of their supercell (110 atoms): 82 s on 4 vCPUs (AMD EPYC).", "HSE06 single point with band energies, 4 runs (2 atoms, bands at 2 k-points): from 10 s (6×6×6 k-mesh) to 14 s (55 k-points) on 16 vCPUs, summing to 47 s.", "icet and the learned potential PET-MAD, search for a special quasirandom structure, and its relaxation to start DFT from (110 atoms): 36 s on 4 vCPUs (Intel Xeon).", "r²SCAN+SOC single point with band energies, 2 runs (2 atoms, 55 k-points, bands at 2 k-points): 10 to 11 s each on 4 vCPUs (AMD EPYC).", "HSE06 single point with unfolded bands (110 atoms, 1 k-point, bands at 1 k-point): 17 min on 32 vCPUs (AMD EPYC).", "Together these used 16 vCPU-hours.", "Its runs, timed or not, include those on its pure end members."]}}